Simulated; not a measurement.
{"formula": "MgHg2CdTe4", "space_group": "I-42m", "property": "Seebeck coefficient against doping and temperature", "of": {"carriers": "electrons"}, "method": {"name": "Boltzmann equation at a constant relaxation time, on HSE06's bands with spin–orbit coupling, as our own script fitted them to its levels and r²SCAN's", "program": "The DFT code and BoltzTraP2 26.3.1", "known_error": "In our tests on 16 doped crystals with gaps under 1 eV in r²SCAN, it missed 66 measured coefficients by 20 μV/K in the median, and nine in ten by under 70."}, "notes": ["BoltzTraP2 interpolated the bands from 121 k-points that symmetry leaves distinct, and misses further points near the edges by about 1 meV.", "Each mass is that of one parabolic band with as many electrons and the same conductivity or Seebeck coefficient.", "The values without an axis are for grains of all orientations side by side.", "While one sign of carrier conducts, the coefficient depends on how the relaxation time changes with energy, and not on its length. The second set of values has scattering in proportion to the density of states, which in doped crystals missed measurements by more, nearly always falling short, and sometimes had the wrong sign.", "Doping only moves the Fermi level in the static crystal's bands, which is crude at 10²¹ per cm³. Phonon drag and polarons are left out, and whether the crystal can be so doped or so heated isn't calculated.", "The remaining notes are on the crystal's structure and ground state.", "The ground state's two gaps alone don't show whether spin–orbit coupling has inverted the bands.", "Without spin–orbit coupling, a narrow gap in r²SCAN+rVV10 of a compound of Sb, Te, Hg or Tl can be too wide as well as too narrow.", "With spin–orbit coupling a gap in r²SCAN+rVV10 is usually too narrow, unless the bands are inverted, so it needn't be nearer the real one than the gap without."], "caution": "Some of these results are doubtful; see the notes after them.", "structure": {"cell": {"a": 6.513, "c": 12.954}, "sites": [["Mg", "2a", 0, 0, 0], ["Hg", "4d", 0, 0.5, 0.25], ["Cd", "2b", 0, 0, 0.5], ["Te", "8i", 0.2475, 0.2475, 0.1231]], "relaxed_in": "r²SCAN+rVV10", "starting_structure": "a calculated one from the Alexandria database"}, "values": {"net_doping_per_cm3": [1e+18, 1e+19, 1e+20, 1e+21], "seebeck_coefficient_microvolt_per_K": {"300 K": [-182, -58, null, null], "600 K": [-271, -111, null, null], "900 K": [-330, -158, null, null]}, "seebeck_coefficient_with_scattering_by_density_of_states_microvolt_per_K": {"300 K": [-131, -24, null, null], "600 K": [-209, -56, null, null], "900 K": [-260, -89, null, null]}, "seebeck_coefficient_by_axis_microvolt_per_K": {"a": {"300 K": [-182, -58, null, null], "600 K": [-272, -111, null, null], "900 K": [-330, -158, null, null]}, "c": {"300 K": [-182, -58, null, null], "600 K": [-271, -111, null, null], "900 K": [-330, -159, null, null]}}, "conductivity_over_relaxation_time_1e18_per_ohm_m_s": {"300 K": [0.31, 2.5, null, null], "600 K": [0.28, 2.4, null, null], "900 K": [0.25, 2.2, null, null]}, "conductivity_over_relaxation_time_by_axis_1e18_per_ohm_m_s": {"a": {"300 K": [0.32, 2.6, null, null], "600 K": [0.28, 2.4, null, null], "900 K": [0.25, 2.2, null, null]}, "c": {"300 K": [0.29, 2.3, null, null], "600 K": [0.26, 2.2, null, null], "900 K": [0.23, 2.0, null, null]}}, "undoped_seebeck_coefficient_microvolt_per_K": {"600 K": -505, "900 K": -328}, "undoped_seebeck_coefficient_with_scattering_by_density_of_states_microvolt_per_K": {"600 K": -708, "900 K": -468}, "undoped_seebeck_coefficient_by_axis_microvolt_per_K": {"a": {"600 K": -509, "900 K": -331}, "c": {"600 K": -496, "900 K": -322}}, "undoped_conductivity_over_relaxation_time_1e18_per_ohm_m_s": {"600 K": 0.00082, "900 K": 0.023}, "undoped_conductivity_over_relaxation_time_by_axis_1e18_per_ohm_m_s": {"a": {"600 K": 0.00085, "900 K": 0.024}, "c": {"600 K": 0.00078, "900 K": 0.022}}, "undoped_carriers_of_each_sign_per_cm3": {"600 K": 2500000000000000.0, "900 K": 7.9e+16}, "fermi_level_above_the_conduction_band_bottom_eV": {"300 K": [0.03, 0.18, null, null], "600 K": [-0.02, 0.16, null, null], "900 K": [-0.1, 0.13, null, null]}, "conductivity_mass_in_electron_masses": {"300 K": [0.091, 0.11, null, null], "600 K": [0.1, 0.12, null, null], "900 K": [0.12, 0.13, null, null]}, "seebeck_mass_in_electron_masses": {"300 K": [0.082, 0.091, null, null], "600 K": [0.087, 0.095, null, null], "900 K": [0.094, 0.1, null, null]}, "highest_power_factor_over_relaxation_time_1e10_W_per_m_K2_s": {"300 K": 1.1, "600 K": 3.0, "900 K": 8.1}, "doping_at_that_power_factor_per_cm3": {"300 K": 2e+18, "600 K": 8e+19, "900 K": 9e+19}, "seebeck_coefficient_at_that_power_factor_microvolt_per_K": {"300 K": -137, "600 K": -51, "900 K": -82}, "with_a_coefficient_of_at_least_100_microvolt_per_K": {"highest_power_factor_over_relaxation_time_1e10_W_per_m_K2_s": {"600 K": 3.0, "900 K": 5.8}, "doping_at_that_power_factor_per_cm3": {"600 K": 7e+18, "900 K": 3e+19}, "seebeck_coefficient_at_that_power_factor_microvolt_per_K": {"600 K": -135, "900 K": -101}}, "gap_of_these_bands_eV": 0.85}, "ground_state": {"method": "r²SCAN+rVV10", "program": "dft", "energy_above_hull_meV_per_atom": 11, "magnetic_order": "none"}, "notes_on_the_results": {"notes": ["The bands are r²SCAN's, corrected by a fit to HSE06's own levels at 35 k-points. Near the edges the fit misses a point that is left out of it by about 2 meV, on average.", "The bands have a gap of 0.85 eV, against a gap of 0.51 eV in r²SCAN with spin–orbit coupling.", "Within 0.3 eV of their bottom, the conduction bands have minima at Γ (one valley).", "The undoped values hang on the gap, and the coefficient above all on the assumption that electrons and holes have the same relaxation time. At 600 and 900 K they hold only for a perfect crystal, since a real one's defects can outnumber so few carriers. At 300 K the gap is too wide for the sums to give them.", "A null Seebeck coefficient at one doping is where the Fermi level would lie over 0.5 eV beyond the gap, which wasn't calculated.", "The highest power factor is sought among the dopings of 10¹⁷ to 10²¹ per cm³ that give the coefficient the carriers' own sign, and leave the Fermi level within 0.5 eV of the gap. At 600 and 900 K it is still rising at one of those limits. At 600 and 900 K its coefficient is under 100 μV/K in size, so the carriers' own conduction of heat would leave a poor thermoelectric."]}, "run_times": {"this_property": ["r²SCAN single point, 2 runs (8 atoms): 9 s (32 k-points) and 15 s (147 k-points) on 4 vCPUs (AMD EPYC).", "r²SCAN single point with band energies, 2 runs (8 atoms, 75 k-points): 11 s (bands at 3 k-points) and 27 s (bands at 61 k-points) on 4 vCPUs (AMD EPYC).", "r²SCAN+SOC single point with band energies, 5 runs (8 atoms, 75 k-points): from 16 s (bands at 5 k-points) to 50 s (bands at 70 k-points) on 16 vCPUs (AMD EPYC), summing to 2.3 min.", "Gaussian-process model of a hybrid's correction to the bands, 3 runs: 1 to 2 s each on 4 vCPUs (AMD EPYC), summing to 5 s.", "HSE06+SOC single point with band energies, 2 runs (8 atoms, 16 k-points, light settings): 5.0 min (bands at 12 k-points) and 5.8 min (bands at 18 k-points) on 16 vCPUs (AMD EPYC).", "BoltzTraP2, band interpolation and Boltzmann transport (8 atoms, 8 bands, 121 irreducible k-points): 8 s on 4 vCPUs (AMD EPYC).", "BoltzTraP2, band interpolation and search for valleys (8 atoms, 8 bands, 121 irreducible k-points): 8 s on 4 vCPUs (AMD EPYC).", "Together these used 3.6 vCPU-hours."]}}